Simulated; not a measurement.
{"material": "CuGa₂ on 6H-SiC(000-1)", "family": "contacts to silicon carbide", "design": {"semiconductor": "6H-SiC", "face": "(000-1)", "contact": "CuGa2"}, "name": "CuGa₂ on 6H-SiC(000-1)", "semiconductor": "6H-SiC", "semiconductor_face": "(000-1)", "contact": "CuGa2", "contact_structure": "relaxed from COD 1524302", "contact_space_group": "P4/mmm", "spin": "none, so any magnetic order is left out", "terminating_element": null, "segregated_element": null, "method": "Periodic cells of alternating semiconductor and contact, each with two interfaces and its own orientation of the contact, which takes the strain. The learned potential PET-MAD chose each cell's endings and arrangement. Our DFT code then relaxed all but the semiconductor's middle in r²SCAN (PAW, 480 eV). A barrier joins r²SCAN's Fermi level to the bulk's HSE06 band edges through the electrostatic potential in that middle, with spin–orbit coupling in the valence edge. It is the named face's, and the interface energy is the mean of that face's and the opposite one's. The interface energy is against the bulk semiconductor and the strained contact, whose strain energy is the learned potential's, at the chemical potentials given, which are in the middle of any range that is left free, and against the pure element for any added atoms. That with no reservoir has each cell at the potentials that favour it least, of those that the two crystals allow. A relaxation has settled once its forces are under 0.12 eV/Å and the next step promises under 0.03 eV, or once they are under 0.35 eV/Å and two steps have gained under 0.03 eV.", "check_against_measurements": {"summary": "This method failed its comparison with measurements on such contacts. Against 8 published barriers of cleanly laid or reacted contacts on bare 6H-SiC, it was 0.39 eV off (root mean square), and 0.18 eV too high on average. Seven more, on oxygen-covered 3C-SiC, were 0.71 eV too low. Over all 15, the difference between two contacts was 0.51 eV off, which is worse than the 0.41 eV of predicting none, and had the right sign in only 12 of 23 pairs that differ by 0.2 eV or more. Most compounds, and interface energies, are unchecked. The calculated gaps are 0.11 to 0.14 eV under the measured ones in Hara's thesis (Kyoto University). So these values are this method's, and aren't known to be a real contact's.", "properties": {}}, "notes": ["on this polar face the barrier is rough, as the potential's slope in the semiconductor's middle is followed in a straight line to the face", "every interface is clean and at 0 K; the search lets the outer 3 to 4 Å of each crystal mix, which for a reactive metal can take up most or all of the contact, as that may be only 11 Å thick", "the search is short and can miss the lowest arrangement, and the barriers have no image lowering or band bending", "the k-mesh is shifted to leave out the zone's centre, so states at a band's very edge aren't sampled; a negative barrier means that the Fermi level lies in the band, and its size is rough", "VASP supplied the band edges' small steps from the k-mesh to the true extrema, and the spin–orbit shift", "the search could add or remove outer atoms, so the element that meets the contact needn't be the one that usually ends this face"], "electron_barrier_eV": 1.78, "hole_barrier_eV": 1.13, "hse06_band_gap_eV": 2.91, "interface_energy_J_per_m2": 1.03, "interface_energy_with_no_reservoir_J_per_m2": 1.04, "values_are": "means over the cells", "cells_without_a_result": 0, "barrier_standard_error_eV": 0.19, "barrier_standard_error_is": "from the 0.27 eV by which such a contact's cells usually scatter", "chemical_potentials_against_the_elements_eV": {"Si": -0.36, "C": -0.36, "Cu": -0.12, "Ga": -0.06}, "cells": [{"contact_face": "(001)", "contact_strains_percent": [-1.7, -5.4], "area_angstrom2": 73.8, "formula": "C81Cu30Ga58Si81", "electron_barrier_eV": 1.79, "hole_barrier_eV": 1.12, "interface_energy_J_per_m2": 1.04, "rough_electron_barrier_at_the_opposite_face_eV": 1.26, "k_mesh": [6, 2, 1], "largest_force_eV_per_angstrom": 0.062, "relaxation_settled": true, "thickest_mixed_layer_angstrom": 0.0, "contact_atoms": 88, "contact_atoms_over_3.6_angstrom_from_the_semiconductors": 70, "structure_from_the_learned_potential": {"lattice_angstrom": [[4.615, 2.664, 0.0], [-9.23, 10.658, 0.0], [-2.409, 6.055, 40.497]], "species": ["Cu", "Cu", "Cu", "Cu", "Cu", "Cu", "Cu", "Cu", "Cu", "Cu", "Ga", "Ga", "Ga", "Ga", "Ga", "Ga", "Ga", "Ga", "Ga", "Si", "Si", "Si", "Si", "Si", "Si", "Si", "Si", "Si", "C", "C", "C", "C", "C", "C", "C", "C", "C", "Si", "Si", "Si", "Si", "Si", "Si", "Si", "Si", "Si", "C", "C", "C", "C", "C", "C", "C", "C", "C", "Si", "Si", "Si", "Si", "Si", "Si", "Si", "Si", "Si", "C", "C", "C", "C", "C", "C", "C", "C", "C", "Si", "Si", "Si", "Si", "Si", "Si", "Si", "Si", "Si", "C", "C", "C", "C", "C", "C", "C", "C", "C", "Si", "Si", "Si", "Si", "Si", "Si", "Si", "Si", "Si", "C", "C", "C", "C", "C", "C", "C", "C", "C", "Si", "Si", "Si", "Si", "Si", "Si", "Si", "Si", "Si", "C", "C", "C", "C", "C", "C", "C", "C", "C", "Si", "Si", "Si", "Si", "Si", "Si", "Si", "Si", "Si", "C", "C", "C", "C", "C", "C", "C", "C", "C", "Si", "Si", "Si", "Si", "Si", "Si", "Si", "Si", "Si", "C", "C", "C", "C", "C", "C", "C", "C", "C", "Si", "Si", "Si", "Si", "Si", "Si", "Si", "Si", "Si", "C", "C", "C", "C", "C", "C", "C", "C", "C", "Ga", "Ga", "Ga", "Ga", "Ga", "Ga", "Ga", "Ga", "Ga", "Cu", "Cu", "Cu", "Cu", "Cu", "Cu", "Cu", "Cu", "Cu", "Cu", "Ga", "Ga", "Ga", "Ga", "Ga", "Ga", "Ga", "Ga", "Ga", "Ga", "Ga", "Ga", "Ga", "Ga", "Ga", "Ga", "Ga", "Ga", "Ga", "Ga", "Cu", "Cu", "Cu", "Cu", "Cu", "Cu", "Cu", "Cu", "Cu", "Cu", "Ga", "Ga", "Ga", "Ga", "Ga", "Ga", "Ga", "Ga", "Ga", "Ga", "Ga", "Ga", "Ga", "Ga", "Ga", "Ga", "Ga", "Ga", "Ga", "Ga"], "cartesian_positions_angstrom": [[-2.766, 9.073, -14.641], [-4.998, 7.784, -14.62], [-1.393, 6.699, -14.603], [-4.133, 11.452, -14.604], [-6.379, 10.146, -14.586], [-3.646, 5.406, -14.585], [0.005, 4.309, -14.506], [3.721, 3.201, -14.507], [-2.288, 2.988, -14.505], [1.433, 1.876, -14.506], [-3.164, 7.228, -12.864], [-4.556, 9.648, -12.865], [-1.783, 4.752, -12.826], [-6.012, 12.082, -12.83], [1.734, 3.981, -12.8], [-0.307, 2.187, -12.795], [-8.006, 10.195, -12.788], [0.202, 6.629, -12.793], [-1.586, 9.752, -12.722], [-0.022, 1.81, -10.392], [-4.608, 9.763, -10.4], [-1.554, 4.466, -10.396], [-3.081, 7.118, -10.4], [-6.14, 12.41, -10.397], [1.556, 4.406, -10.394], [-7.717, 9.801, -10.393], [0.013, 7.068, -10.395], [-1.546, 9.766, -10.353], [-6.166, 8.897, -9.778], [-4.609, 6.2, -9.778], [1.526, 0.919, -9.764], [3.094, 3.532, -9.763], [1.558, 6.194, -9.765], [-0.011, 3.581, -9.764], [-4.607, 11.534, -9.76], [-1.547, 6.233, -9.76], [-3.084, 8.88, -9.748], [-6.158, 8.889, -7.872], [1.535, 0.901, -7.868], [3.084, 3.548, -7.868], [1.546, 6.21, -7.869], [-0.002, 3.563, -7.868], [-4.613, 6.212, -7.873], [-4.612, 11.545, -7.867], [-1.539, 6.223, -7.868], [-3.08, 8.882, -7.86], [-4.62, 7.992, -7.258], [-3.074, 5.326, -7.256], [-6.156, 10.664, -7.255], [-1.532, 2.662, -7.252], [1.538, 2.674, -7.251], [-4.61, 13.321, -7.25], [0.0, 5.336, -7.25], [-3.075, 10.659, -7.249], [-1.538, 7.996, -7.25], [-6.153, 10.66, -5.351], [-4.616, 7.992, -5.352], [-3.075, 10.659, -5.349], [-3.075, 5.328, -5.352], [-1.537, 7.995, -5.349], [-1.535, 2.665, -5.35], [0.001, 5.331, -5.35], [0.003, 0.0, -5.349], [1.54, 2.668, -5.35], [1.539, 0.89, -4.723], [-6.152, 8.883, -4.723], [-4.614, 11.546, -4.722], [-4.614, 6.216, -4.723], [-3.078, 8.881, -4.724], [1.54, 6.217, -4.723], [-1.538, 6.218, -4.722], [3.079, 3.553, -4.722], [0.001, 3.554, -4.722], [1.538, 0.888, -2.831], [-6.153, 8.882, -2.831], [-4.615, 11.546, -2.831], [-4.615, 6.217, -2.831], [-3.077, 8.882, -2.831], [1.538, 6.217, -2.831], [-1.538, 6.217, -2.831], [3.077, 3.553, -2.831], [0.0, 3.553, -2.831], [0.0, 1.776, -2.204], [-7.692, 9.77, -2.204], [-6.153, 12.434, -2.204], [-1.538, 9.77, -2.204], [-4.615, 9.77, -2.204], [0.0, 7.105, -2.204], [-3.077, 7.105, -2.204], [1.538, 4.441, -2.204], [-1.538, 4.441, -2.204], [0.0, 1.776, -0.317], [-7.692, 9.77, -0.317], [-6.153, 12.434, -0.317], [-1.538, 9.77, -0.317], [-4.615, 9.77, -0.317], [0.0, 7.105, -0.317], [-3.077, 7.105, -0.317], [1.538, 4.441, -0.317], [-1.538, 4.441, -0.317], [-6.153, 10.658, 0.307], [-4.615, 7.993, 0.307], [-3.077, 10.658, 0.307], [-3.077, 5.329, 0.307], [-1.538, 7.993, 0.307], [-1.538, 2.664, 0.307], [0.0, 5.329, 0.307], [0.0, 0.0, 0.307], [1.538, 2.664, 0.307], [-6.153, 10.658, 2.2], [-4.615, 7.993, 2.2], [-3.077, 10.658, 2.2], [-3.077, 5.329, 2.2], [-1.538, 7.993, 2.2], [-1.538, 2.664, 2.2], [0.0, 5.329, 2.2], [0.0, 0.0, 2.2], [1.538, 2.664, 2.2], [0.0, 1.776, 2.831], [-7.692, 9.77, 2.831], [-6.153, 12.434, 2.831], [-1.538, 9.77, 2.831], [-4.615, 9.77, 2.831], [0.0, 7.105, 2.831], [-3.077, 7.105, 2.831], [1.538, 4.441, 2.831], [-1.538, 4.441, 2.831], [-0.0, 1.774, 4.721], [-7.692, 9.768, 4.723], [-6.153, 12.431, 4.723], [-1.54, 9.769, 4.723], [-4.616, 9.768, 4.723], [0.0, 7.105, 4.722], [-3.078, 7.104, 4.721], [1.539, 4.438, 4.722], [-1.539, 4.439, 4.72], [1.537, 0.886, 5.348], [-6.155, 8.881, 5.351], [-4.614, 11.543, 5.35], [-4.616, 6.217, 5.35], [-3.078, 8.879, 5.348], [1.538, 6.215, 5.348], [-1.539, 6.215, 5.343], [3.078, 3.548, 5.35], [-0.001, 3.55, 5.344], [-1.539, 6.213, 7.232], [-0.001, 3.549, 7.232], [-3.077, 8.876, 7.24], [1.536, 0.886, 7.24], [-3.076, 3.549, 7.241], [-4.613, 11.538, 7.245], [-6.157, 8.882, 7.246], [-4.618, 6.218, 7.244], [3.08, 3.544, 7.244], [-0.004, 5.323, 7.856], [-3.076, 5.329, 7.859], [1.533, 2.664, 7.861], [-1.539, 7.984, 7.861], [-1.534, 2.658, 7.86], [-6.158, 10.662, 7.868], [-3.074, 10.646, 7.868], [-9.224, 10.646, 7.868], [-4.619, 7.998, 7.868], [-0.008, 5.32, 9.754], [-1.539, 7.976, 9.76], [1.526, 2.668, 9.761], [-3.073, 5.335, 9.758], [-1.526, 2.655, 9.759], [-3.066, 10.636, 9.773], [-6.163, 10.672, 9.774], [-9.214, 10.636, 9.773], [-4.621, 8.011, 9.773], [1.537, 6.21, 10.322], [-4.625, 6.224, 10.336], [3.084, 3.531, 10.34], [-6.17, 8.902, 10.372], [-4.601, 11.514, 10.377], [1.525, 0.907, 10.386], [-3.064, 8.855, 10.389], [-0.006, 3.558, 10.388], [-1.534, 6.205, 10.388], [-3.067, 3.536, 12.278], [-4.684, 6.33, 12.3], [3.159, 3.4, 12.309], [-6.31, 9.111, 12.37], [-4.487, 11.281, 12.379], [1.424, 1.079, 12.408], [-2.97, 8.692, 12.413], [-0.04, 3.628, 12.422], [-1.499, 6.154, 12.424], [-8.35, 10.086, 14.148], [-4.687, 9.084, 14.152], [-0.478, 1.842, 14.152], [-3.278, 6.696, 14.156], [-2.415, 10.358, 14.167], [-6.099, 11.426, 14.167], [-1.875, 4.27, 14.156], [-1.07, 7.962, 14.163], [1.726, 3.125, 14.164], [0.324, 5.538, 14.162], [-1.479, 6.118, 15.866], [-2.877, 8.539, 15.875], [-4.254, 10.937, 15.865], [3.605, 2.655, 15.826], [2.224, 5.04, 15.791], [-3.778, 4.774, 15.791], [-5.154, 7.164, 15.823], [-6.524, 9.54, 15.86], [1.321, 1.268, 15.871], [-0.075, 3.686, 15.865], [-1.462, 6.099, 18.342], [-2.844, 8.493, 18.352], [-4.227, 10.887, 18.349], [3.617, 2.631, 18.323], [2.232, 5.032, 18.3], [-3.767, 4.762, 18.302], [-5.146, 7.15, 18.325], [-6.526, 9.541, 18.346], [1.317, 1.288, 18.347], [-0.074, 3.696, 18.339], [-0.998, 7.962, 20.036], [-2.376, 10.347, 20.043], [-8.379, 10.086, 20.032], [-0.54, 1.837, 20.02], [-1.928, 4.238, 20.019], [-3.31, 6.628, 20.034], [-4.686, 9.014, 20.043], [-6.072, 11.418, 20.034], [1.769, 3.17, 20.022], [0.383, 5.572, 20.02], [-1.46, 6.093, 21.744], [-2.839, 8.48, 21.763], [-4.222, 10.878, 21.735], [3.618, 2.631, 21.707], [2.227, 5.04, 21.704], [-3.774, 4.773, 21.73], [-5.155, 7.163, 21.761], [-6.536, 9.556, 21.746], [1.309, 1.3, 21.73], [-0.078, 3.702, 21.727], [-1.444, 6.069, 24.255], [-2.826, 8.45, 24.281], [-4.206, 10.845, 24.228], [3.634, 2.607, 24.182], [2.237, 5.029, 24.181], [-3.779, 4.78, 24.226], [-5.167, 7.176, 24.279], [-6.54, 9.564, 24.254], [1.319, 1.296, 24.228], [-0.06, 3.686, 24.227]]}, "structure_relaxed_in_r2scan": {"lattice_angstrom": [[4.615, 2.664, 0.0], [-9.23, 10.658, 0.0], [-2.4, 6.049, 40.55]], "species": ["Cu", "Cu", "Cu", "Cu", "Cu", "Cu", "Cu", "Cu", "Cu", "Cu", "Ga", "Ga", "Ga", "Ga", "Ga", "Ga", "Ga", "Ga", "Ga", "Si", "Si", "Si", "Si", "Si", "Si", "Si", "Si", "Si", "C", "C", "C", "C", "C", "C", "C", "C", "C", "Si", "Si", "Si", "Si", "Si", "Si", "Si", "Si", "Si", "C", "C", "C", "C", "C", "C", "C", "C", "C", "Si", "Si", "Si", "Si", "Si", "Si", "Si", "Si", "Si", "C", "C", "C", "C", "C", "C", "C", "C", "C", "Si", "Si", "Si", "Si", "Si", "Si", "Si", "Si", "Si", "C", "C", "C", "C", "C", "C", "C", "C", "C", "Si", "Si", "Si", "Si", "Si", "Si", "Si", "Si", "Si", "C", "C", "C", "C", "C", "C", "C", "C", "C", "Si", "Si", "Si", "Si", "Si", "Si", "Si", "Si", "Si", "C", "C", "C", "C", "C", "C", "C", "C", "C", "Si", "Si", "Si", "Si", "Si", "Si", "Si", "Si", "Si", "C", "C", "C", "C", "C", "C", "C", "C", "C", "Si", "Si", "Si", "Si", "Si", "Si", "Si", "Si", "Si", "C", "C", "C", "C", "C", "C", "C", "C", "C", "Si", "Si", "Si", "Si", "Si", "Si", "Si", "Si", "Si", "C", "C", "C", "C", "C", "C", "C", "C", "C", "Ga", "Ga", "Ga", "Ga", "Ga", "Ga", "Ga", "Ga", "Ga", "Cu", "Cu", "Cu", "Cu", "Cu", "Cu", "Cu", "Cu", "Cu", "Cu", "Ga", "Ga", "Ga", "Ga", "Ga", "Ga", "Ga", "Ga", "Ga", "Ga", "Ga", "Ga", "Ga", "Ga", "Ga", "Ga", "Ga", "Ga", "Ga", "Ga", "Cu", "Cu", "Cu", "Cu", "Cu", "Cu", "Cu", "Cu", "Cu", "Cu", "Ga", "Ga", "Ga", "Ga", "Ga", "Ga", "Ga", "Ga", "Ga", "Ga", "Ga", "Ga", "Ga", "Ga", "Ga", "Ga", "Ga", "Ga", "Ga", "Ga"], "cartesian_positions_angstrom": [[-2.777, 9.075, -14.667], [-5.007, 7.794, -14.665], [-1.388, 6.675, -14.628], [-4.162, 11.475, -14.636], [-6.39, 10.156, -14.634], [-3.656, 5.414, -14.628], [0.014, 4.264, -14.577], [3.676, 3.238, -14.589], [-2.31, 3.001, -14.577], [1.427, 1.864, -14.58], [-3.152, 7.207, -12.886], [-4.572, 9.675, -12.889], [-1.727, 4.698, -12.834], [-6.026, 12.162, -12.841], [1.718, 4.057, -12.81], [-0.254, 2.131, -12.807], [-7.941, 10.129, -12.787], [0.19, 6.703, -12.792], [-1.564, 9.742, -12.739], [-0.022, 1.81, -10.382], [-4.607, 9.765, -10.415], [-1.553, 4.463, -10.386], [-3.078, 7.116, -10.414], [-6.142, 12.412, -10.388], [1.556, 4.404, -10.383], [-7.718, 9.801, -10.383], [0.014, 7.065, -10.386], [-1.546, 9.763, -10.359], [-6.163, 8.894, -9.779], [-4.607, 6.199, -9.779], [1.526, 0.913, -9.752], [3.091, 3.532, -9.748], [1.554, 6.192, -9.753], [-0.01, 3.575, -9.747], [-4.611, 11.534, -9.753], [-1.547, 6.228, -9.752], [-3.085, 8.878, -9.749], [-6.159, 8.886, -7.877], [1.534, 0.899, -7.863], [3.085, 3.545, -7.86], [1.546, 6.207, -7.864], [-0.002, 3.563, -7.86], [-4.612, 6.208, -7.877], [-4.612, 11.541, -7.866], [-1.541, 6.222, -7.865], [-3.081, 8.879, -7.866], [-4.62, 7.989, -7.254], [-3.075, 5.324, -7.248], [-6.156, 10.66, -7.248], [-1.532, 2.66, -7.239], [1.538, 2.671, -7.24], [-4.61, 13.318, -7.24], [-0.001, 5.336, -7.24], [-3.076, 10.656, -7.245], [-1.539, 7.996, -7.245], [-6.154, 10.658, -5.351], [-4.617, 7.992, -5.354], [-3.075, 10.658, -5.35], [-3.077, 5.328, -5.351], [-1.538, 7.995, -5.35], [-1.537, 2.663, -5.347], [-0.001, 5.331, -5.347], [0.002, -0.002, -5.348], [1.538, 2.666, -5.347], [1.539, 0.888, -4.719], [-6.153, 8.882, -4.721], [-4.614, 11.544, -4.72], [-4.614, 6.217, -4.721], [-3.078, 8.881, -4.722], [1.539, 6.217, -4.719], [-1.539, 6.219, -4.72], [3.078, 3.552, -4.718], [0.0, 3.554, -4.718], [1.538, 0.888, -2.831], [-6.153, 8.882, -2.831], [-4.615, 11.546, -2.831], [-4.615, 6.217, -2.831], [-3.077, 8.882, -2.831], [1.538, 6.217, -2.831], [-1.538, 6.217, -2.831], [3.077, 3.553, -2.831], [0.0, 3.553, -2.831], [0.0, 1.776, -2.204], [-7.692, 9.77, -2.204], [-6.153, 12.434, -2.204], [-1.538, 9.77, -2.204], [-4.615, 9.77, -2.204], [0.0, 7.105, -2.204], [-3.077, 7.105, -2.204], [1.538, 4.441, -2.204], [-1.538, 4.441, -2.204], [0.0, 1.776, -0.317], [-7.692, 9.77, -0.317], [-6.153, 12.434, -0.317], [-1.538, 9.77, -0.317], [-4.615, 9.77, -0.317], [0.0, 7.105, -0.317], [-3.077, 7.105, -0.317], [1.538, 4.441, -0.317], [-1.538, 4.441, -0.317], [-6.153, 10.658, 0.307], [-4.615, 7.993, 0.307], [-3.077, 10.658, 0.307], [-3.077, 5.329, 0.307], [-1.538, 7.993, 0.307], [-1.538, 2.664, 0.307], [0.0, 5.329, 0.307], [0.0, 0.0, 0.307], [1.538, 2.664, 0.307], [-6.153, 10.658, 2.2], [-4.615, 7.993, 2.2], [-3.077, 10.658, 2.2], [-3.077, 5.329, 2.2], [-1.538, 7.993, 2.2], [-1.538, 2.664, 2.2], [0.0, 5.329, 2.2], [0.0, 0.0, 2.2], [1.538, 2.664, 2.2], [0.0, 1.776, 2.831], [-7.692, 9.77, 2.831], [-6.153, 12.434, 2.831], [-1.538, 9.77, 2.831], [-4.615, 9.77, 2.831], [0.0, 7.105, 2.831], [-3.077, 7.105, 2.831], [1.538, 4.441, 2.831], [-1.538, 4.441, 2.831], [0.0, 1.776, 4.721], [-7.692, 9.77, 4.723], [-6.152, 12.433, 4.723], [-1.538, 9.771, 4.723], [-4.615, 9.769, 4.723], [0.0, 7.106, 4.722], [-3.077, 7.106, 4.721], [1.54, 4.441, 4.722], [-1.538, 4.44, 4.72], [1.538, 0.889, 5.346], [-6.154, 8.884, 5.349], [-4.613, 11.544, 5.349], [-4.615, 6.218, 5.349], [-3.076, 8.881, 5.346], [1.539, 6.217, 5.348], [-1.538, 6.217, 5.342], [3.078, 3.551, 5.348], [0.0, 3.553, 5.342], [-1.538, 6.217, 7.231], [0.0, 3.554, 7.231], [-3.074, 8.88, 7.237], [1.538, 0.891, 7.237], [-3.076, 3.553, 7.24], [-4.611, 11.543, 7.242], [-6.154, 8.887, 7.242], [-4.616, 6.222, 7.242], [3.08, 3.549, 7.241], [-0.004, 5.327, 7.856], [-3.075, 5.334, 7.857], [1.534, 2.669, 7.859], [-1.538, 7.987, 7.859], [-1.532, 2.664, 7.857], [-6.156, 10.667, 7.865], [-3.07, 10.651, 7.864], [-9.222, 10.652, 7.863], [-4.616, 8.003, 7.864], [-0.006, 5.327, 9.755], [-1.538, 7.984, 9.759], [1.53, 2.672, 9.758], [-3.068, 5.342, 9.754], [-1.523, 2.666, 9.754], [-3.065, 10.647, 9.767], [-6.158, 10.676, 9.767], [-9.213, 10.648, 9.764], [-4.615, 8.015, 9.766], [1.54, 6.219, 10.316], [-4.621, 6.232, 10.331], [3.086, 3.541, 10.331], [-6.163, 8.908, 10.368], [-4.598, 11.526, 10.367], [1.53, 0.913, 10.386], [-3.061, 8.865, 10.387], [0.0, 3.565, 10.391], [-1.53, 6.214, 10.391], [-3.074, 3.551, 12.256], [-4.668, 6.307, 12.281], [3.136, 3.455, 12.282], [-6.252, 9.068, 12.351], [-4.499, 11.375, 12.351], [1.451, 1.042, 12.394], [-2.988, 8.741, 12.396], [-0.032, 3.612, 12.412], [-1.507, 6.169, 12.413], [-8.368, 10.092, 14.161], [-4.685, 9.043, 14.162], [-0.486, 1.832, 14.146], [-3.285, 6.679, 14.149], [-2.429, 10.368, 14.156], [-6.089, 11.378, 14.15], [-1.878, 4.258, 14.144], [-1.073, 7.963, 14.148], [1.736, 3.097, 14.142], [0.327, 5.528, 14.14], [-1.476, 6.107, 15.843], [-2.869, 8.522, 15.862], [-4.252, 10.914, 15.858], [3.604, 2.636, 15.82], [2.223, 5.026, 15.785], [-3.78, 4.763, 15.787], [-5.16, 7.154, 15.825], [-6.533, 9.534, 15.856], [1.32, 1.267, 15.852], [-0.075, 3.682, 15.839], [-1.466, 6.093, 18.326], [-2.854, 8.494, 18.346], [-4.24, 10.897, 18.349], [3.609, 2.636, 18.324], [2.229, 5.028, 18.3], [-3.766, 4.753, 18.304], [-5.15, 7.144, 18.331], [-6.532, 9.539, 18.349], [1.314, 1.28, 18.337], [-0.076, 3.688, 18.321], [-0.997, 7.952, 20.03], [-2.384, 10.346, 20.044], [-8.387, 10.084, 20.042], [-0.543, 1.83, 20.026], [-1.927, 4.226, 20.027], [-3.31, 6.617, 20.038], [-4.693, 9.015, 20.046], [-6.078, 11.419, 20.039], [1.767, 3.164, 20.017], [0.384, 5.56, 20.017], [-1.454, 6.076, 21.742], [-2.836, 8.465, 21.753], [-4.225, 10.869, 21.746], [3.612, 2.625, 21.726], [2.226, 5.029, 21.721], [-3.778, 4.766, 21.739], [-5.166, 7.166, 21.754], [-6.55, 9.566, 21.75], [1.3, 1.305, 21.74], [-0.074, 3.69, 21.736], [-1.45, 6.066, 24.253], [-2.829, 8.449, 24.264], [-4.208, 10.848, 24.238], [3.639, 2.607, 24.202], [2.236, 5.036, 24.199], [-3.782, 4.784, 24.231], [-5.172, 7.18, 24.262], [-6.544, 9.564, 24.258], [1.319, 1.291, 24.247], [-0.067, 3.689, 24.244]]}}, {"contact_face": "(001)", "contact_strains_percent": [-4.4, -5.4], "area_angstrom2": 57.4, "formula": "C63Cu24Ga46Si63", "electron_barrier_eV": 1.77, "hole_barrier_eV": 1.14, "interface_energy_J_per_m2": 1.01, "rough_electron_barrier_at_the_opposite_face_eV": 1.22, "k_mesh": [6, 4, 1], "largest_force_eV_per_angstrom": 0.039, "relaxation_settled": true, "thickest_mixed_layer_angstrom": 0.0, "contact_atoms": 70, "contact_atoms_over_3.6_angstrom_from_the_semiconductors": 56, "structure_from_the_learned_potential": {"lattice_angstrom": [[4.615, 2.664, 0.0], [-7.692, 7.993, 0.0], [0.868, 0.37, 40.657]], "species": ["Cu", "Cu", "Cu", "Cu", "Cu", "Cu", "Cu", "Cu", "Ga", "Ga", "Ga", "Ga", "Ga", "Ga", "Ga", "Si", "Si", "Si", "Si", "Si", "Si", "Si", "C", "C", "C", "C", "C", "C", "C", "Si", "Si", "Si", "Si", "Si", "Si", "Si", "C", "C", "C", "C", "C", "C", "C", "Si", "Si", "Si", "Si", "Si", "Si", "Si", "C", "C", "C", "C", "C", "C", "C", "Si", "Si", "Si", "Si", "Si", "Si", "Si", "C", "C", "C", "C", "C", "C", "C", "Si", "Si", "Si", "Si", "Si", "Si", "Si", "C", "C", "C", "C", "C", "C", "C", "Si", "Si", "Si", "Si", "Si", "Si", "Si", "C", "C", "C", "C", "C", "C", "C", "Si", "Si", "Si", "Si", "Si", "Si", "Si", "C", "C", "C", "C", "C", "C", "C", "Si", "Si", "Si", "Si", "Si", "Si", "Si", "C", "C", "C", "C", "C", "C", "C", "Si", "Si", "Si", "Si", "Si", "Si", "Si", "C", "C", "C", "C", "C", "C", "C", "Ga", "Ga", "Ga", "Ga", "Ga", "Ga", "Ga", "Cu", "Cu", "Cu", "Cu", "Cu", "Cu", "Cu", "Cu", "Ga", "Ga", "Ga", "Ga", "Ga", "Ga", "Ga", "Ga", "Ga", "Ga", "Ga", "Ga", "Ga", "Ga", "Ga", "Ga", "Cu", "Cu", "Cu", "Cu", "Cu", "Cu", "Cu", "Cu", "Ga", "Ga", "Ga", "Ga", "Ga", "Ga", "Ga", "Ga", "Ga", "Ga", "Ga", "Ga", "Ga", "Ga", "Ga", "Ga"], "cartesian_positions_angstrom": [[0.315, 3.74, -14.644], [-1.916, 2.452, -14.623], [1.662, 1.418, -14.613], [-1.021, 6.072, -14.611], [4.019, 2.786, -14.593], [-3.273, 4.763, -14.591], [-4.66, 7.085, -14.537], [-2.355, 8.422, -14.538], [-0.085, 1.903, -12.855], [-1.473, 4.312, -12.854], [-6.407, 7.433, -12.819], [-2.924, 6.732, -12.822], [-0.306, 7.516, -12.803], [-4.422, 9.31, -12.807], [1.489, 4.429, -12.725], [-0.024, 7.134, -10.397], [-0.003, 1.791, -10.397], [-4.604, 9.736, -10.398], [-1.529, 4.434, -10.396], [-6.17, 7.132, -10.394], [-3.064, 7.08, -10.395], [1.531, 4.438, -10.352], [3.083, 3.538, -9.779], [-3.087, 3.568, -9.779], [-3.061, 8.862, -9.767], [-4.625, 6.243, -9.767], [-1.528, 6.206, -9.76], [1.531, 0.905, -9.761], [-0.005, 3.551, -9.745], [3.079, 3.547, -7.873], [-3.081, 3.56, -7.873], [-4.617, 6.227, -7.87], [-3.07, 8.877, -7.87], [-1.535, 6.216, -7.867], [1.538, 0.894, -7.868], [-0.002, 3.553, -7.858], [-1.543, 2.663, -7.258], [-3.074, 10.656, -7.256], [-3.078, 5.334, -7.255], [-1.534, 7.992, -7.251], [-4.615, 8.0, -7.252], [0.002, 5.33, -7.249], [1.539, 2.667, -7.249], [-4.614, 7.996, -5.35], [-3.076, 5.33, -5.351], [-1.536, 7.994, -5.35], [-1.539, 2.664, -5.353], [0.002, 5.33, -5.349], [0.002, 0.0, -5.352], [1.54, 2.666, -5.349], [1.539, 0.889, -4.722], [-4.613, 6.219, -4.723], [-3.075, 8.882, -4.723], [-3.075, 3.553, -4.723], [-1.538, 6.217, -4.723], [3.078, 3.553, -4.723], [-0.0, 3.552, -4.724], [1.538, 0.888, -2.831], [-4.615, 6.217, -2.831], [-3.077, 8.882, -2.831], [-3.077, 3.553, -2.831], [-1.538, 6.217, -2.831], [3.077, 3.553, -2.831], [0.0, 3.553, -2.831], [0.0, 1.776, -2.204], [-6.153, 7.105, -2.204], [-4.615, 9.77, -2.204], [0.0, 7.105, -2.204], [-3.077, 7.105, -2.204], [1.538, 4.441, -2.204], [-1.538, 4.441, -2.204], [0.0, 1.776, -0.317], [-6.153, 7.105, -0.317], [-4.615, 9.77, -0.317], [0.0, 7.105, -0.317], [-3.077, 7.105, -0.317], [1.538, 4.441, -0.317], [-1.538, 4.441, -0.317], [-4.615, 7.993, 0.307], [-3.077, 5.329, 0.307], [-1.538, 7.993, 0.307], [-1.538, 2.664, 0.307], [0.0, 5.329, 0.307], [0.0, 0.0, 0.307], [1.538, 2.664, 0.307], [-4.615, 7.993, 2.2], [-3.077, 5.329, 2.2], [-1.538, 7.993, 2.2], [-1.538, 2.664, 2.2], [0.0, 5.329, 2.2], [0.0, 0.0, 2.2], [1.538, 2.664, 2.2], [0.0, 1.776, 2.831], [-6.153, 7.105, 2.831], [-4.615, 9.77, 2.831], [0.0, 7.105, 2.831], [-3.077, 7.105, 2.831], [1.538, 4.441, 2.831], [-1.538, 4.441, 2.831], [0.0, 1.775, 4.723], [-6.154, 7.103, 4.723], [-4.616, 9.767, 4.721], [-0.001, 7.104, 4.722], [-3.077, 7.104, 4.722], [1.538, 4.438, 4.721], [-1.539, 4.44, 4.723], [1.538, 0.886, 5.35], [-4.615, 6.215, 5.349], [-3.078, 8.88, 5.347], [-3.078, 3.55, 5.345], [-1.539, 6.216, 5.35], [3.076, 3.55, 5.344], [-0.0, 3.552, 5.35], [3.075, 3.549, 7.234], [-3.078, 3.549, 7.236], [-3.078, 8.881, 7.239], [-4.614, 6.211, 7.242], [-1.541, 6.218, 7.243], [-6.15, 8.875, 7.244], [-0.0, 3.551, 7.244], [-1.541, 2.658, 7.858], [-0.005, 0.0, 7.86], [-3.075, 5.32, 7.864], [-1.542, 7.997, 7.866], [-4.608, 7.984, 7.867], [1.541, 2.659, 7.864], [-0.002, 5.332, 7.867], [-1.544, 2.653, 9.753], [-0.009, 0.001, 9.758], [-3.07, 5.312, 9.765], [-1.546, 8.007, 9.77], [-4.601, 7.973, 9.77], [1.547, 2.657, 9.766], [-0.003, 5.341, 9.77], [-0.006, 3.55, 10.33], [-6.147, 8.86, 10.345], [-1.552, 6.233, 10.362], [-4.602, 6.189, 10.376], [-3.088, 8.897, 10.38], [3.075, 3.553, 10.384], [-3.068, 3.536, 10.384], [-0.024, 3.592, 12.287], [-6.065, 8.716, 12.315], [-1.676, 6.429, 12.35], [-4.492, 5.974, 12.384], [-3.186, 9.06, 12.398], [-3.005, 3.433, 12.408], [3.058, 3.593, 12.412], [-3.771, 7.464, 14.16], [-0.115, 6.514, 14.161], [2.606, 1.825, 14.16], [-1.501, 8.808, 14.171], [1.254, 4.18, 14.16], [-1.159, 2.782, 14.166], [-2.483, 5.123, 14.172], [0.197, 0.448, 14.171], [-3.301, 9.278, 15.903], [3.032, 3.634, 15.903], [-2.941, 3.324, 15.905], [-4.29, 5.668, 15.901], [-5.628, 7.99, 15.868], [0.722, 2.314, 15.836], [-0.617, 4.635, 15.846], [-1.953, 6.951, 15.886], [-3.307, 9.293, 18.388], [3.038, 3.635, 18.385], [-2.924, 3.304, 18.387], [-4.272, 5.637, 18.39], [-5.619, 7.968, 18.372], [0.73, 2.302, 18.352], [-0.613, 4.63, 18.358], [-1.959, 6.959, 18.381], [0.246, 0.475, 20.102], [-1.097, 2.804, 20.099], [-2.443, 5.134, 20.104], [-3.792, 7.467, 20.106], [2.552, 1.806, 20.1], [1.208, 4.135, 20.098], [-0.137, 6.466, 20.103], [-1.485, 8.8, 20.106], [-3.314, 9.303, 21.843], [3.036, 3.637, 21.839], [-2.924, 3.302, 21.84], [-4.27, 5.63, 21.844], [-5.614, 7.96, 21.834], [0.73, 2.302, 21.818], [-0.618, 4.638, 21.819], [-1.968, 6.974, 21.836], [-3.314, 9.301, 24.356], [3.044, 3.633, 24.35], [-2.915, 3.297, 24.351], [-4.26, 5.614, 24.358], [-5.599, 7.924, 24.339], [0.744, 2.28, 24.305], [-0.618, 4.64, 24.307], [-1.979, 6.985, 24.341]]}, "structure_relaxed_in_r2scan": {"lattice_angstrom": [[4.615, 2.664, 0.0], [-7.692, 7.993, 0.0], [0.867, 0.374, 40.624]], "species": ["Cu", "Cu", "Cu", "Cu", "Cu", "Cu", "Cu", "Cu", "Ga", "Ga", "Ga", "Ga", "Ga", "Ga", "Ga", "Si", "Si", "Si", "Si", "Si", "Si", "Si", "C", "C", "C", "C", "C", "C", "C", "Si", "Si", "Si", "Si", "Si", "Si", "Si", "C", "C", "C", "C", "C", "C", "C", "Si", "Si", "Si", "Si", "Si", "Si", "Si", "C", "C", "C", "C", "C", "C", "C", "Si", "Si", "Si", "Si", "Si", "Si", "Si", "C", "C", "C", "C", "C", "C", "C", "Si", "Si", "Si", "Si", "Si", "Si", "Si", "C", "C", "C", "C", "C", "C", "C", "Si", "Si", "Si", "Si", "Si", "Si", "Si", "C", "C", "C", "C", "C", "C", "C", "Si", "Si", "Si", "Si", "Si", "Si", "Si", "C", "C", "C", "C", "C", "C", "C", "Si", "Si", "Si", "Si", "Si", "Si", "Si", "C", "C", "C", "C", "C", "C", "C", "Si", "Si", "Si", "Si", "Si", "Si", "Si", "C", "C", "C", "C", "C", "C", "C", "Ga", "Ga", "Ga", "Ga", "Ga", "Ga", "Ga", "Cu", "Cu", "Cu", "Cu", "Cu", "Cu", "Cu", "Cu", "Ga", "Ga", "Ga", "Ga", "Ga", "Ga", "Ga", "Ga", "Ga", "Ga", "Ga", "Ga", "Ga", "Ga", "Ga", "Ga", "Cu", "Cu", "Cu", "Cu", "Cu", "Cu", "Cu", "Cu", "Ga", "Ga", "Ga", "Ga", "Ga", "Ga", "Ga", "Ga", "Ga", "Ga", "Ga", "Ga", "Ga", "Ga", "Ga", "Ga"], "cartesian_positions_angstrom": [[0.313, 3.732, -14.659], [-1.916, 2.453, -14.654], [1.668, 1.395, -14.627], [-1.034, 6.081, -14.629], [4.012, 2.793, -14.626], [-3.269, 4.751, -14.619], [-4.653, 7.055, -14.57], [-2.372, 8.434, -14.583], [-0.077, 1.881, -12.87], [-1.466, 4.337, -12.87], [-6.374, 7.4, -12.822], [-2.92, 6.785, -12.821], [-0.267, 7.491, -12.809], [-4.425, 9.37, -12.805], [1.5, 4.436, -12.738], [-0.026, 7.135, -10.394], [-0.002, 1.79, -10.409], [-4.607, 9.734, -10.393], [-1.528, 4.436, -10.41], [-6.173, 7.133, -10.386], [-3.065, 7.077, -10.388], [1.527, 4.437, -10.36], [3.081, 3.538, -9.781], [-3.087, 3.567, -9.781], [-3.067, 8.862, -9.756], [-4.628, 6.238, -9.755], [-1.531, 6.205, -9.751], [1.528, 0.903, -9.749], [-0.007, 3.55, -9.743], [3.078, 3.546, -7.877], [-3.083, 3.56, -7.877], [-4.62, 6.227, -7.866], [-3.072, 8.874, -7.866], [-1.534, 6.213, -7.866], [1.535, 0.895, -7.865], [-0.003, 3.552, -7.862], [-1.544, 2.662, -7.254], [-3.076, 10.655, -7.248], [-3.08, 5.333, -7.248], [-1.536, 7.99, -7.242], [-4.618, 7.999, -7.242], [0.002, 5.329, -7.243], [1.538, 2.668, -7.243], [-4.616, 7.996, -5.349], [-3.078, 5.33, -5.351], [-1.537, 7.993, -5.349], [-1.541, 2.664, -5.354], [0.0, 5.329, -5.35], [-0.0, -0.001, -5.351], [1.538, 2.665, -5.35], [1.537, 0.889, -4.72], [-4.615, 6.218, -4.72], [-3.076, 8.882, -4.72], [-3.077, 3.553, -4.722], [-1.539, 6.217, -4.721], [3.076, 3.553, -4.722], [-0.002, 3.552, -4.722], [1.538, 0.888, -2.831], [-4.615, 6.217, -2.831], [-3.077, 8.882, -2.831], [-3.077, 3.553, -2.831], [-1.538, 6.217, -2.831], [3.077, 3.553, -2.831], [0.0, 3.553, -2.831], [0.0, 1.776, -2.204], [-6.153, 7.105, -2.204], [-4.615, 9.77, -2.204], [0.0, 7.105, -2.204], [-3.077, 7.105, -2.204], [1.538, 4.441, -2.204], [-1.538, 4.441, -2.204], [0.0, 1.776, -0.317], [-6.153, 7.105, -0.317], [-4.615, 9.77, -0.317], [0.0, 7.105, -0.317], [-3.077, 7.105, -0.317], [1.538, 4.441, -0.317], [-1.538, 4.441, -0.317], [-4.615, 7.993, 0.307], [-3.077, 5.329, 0.307], [-1.538, 7.993, 0.307], [-1.538, 2.664, 0.307], [0.0, 5.329, 0.307], [0.0, 0.0, 0.307], [1.538, 2.664, 0.307], [-4.615, 7.993, 2.2], [-3.077, 5.329, 2.2], [-1.538, 7.993, 2.2], [-1.538, 2.664, 2.2], [0.0, 5.329, 2.2], [0.0, 0.0, 2.2], [1.538, 2.664, 2.2], [0.0, 1.776, 2.831], [-6.153, 7.105, 2.831], [-4.615, 9.77, 2.831], [0.0, 7.105, 2.831], [-3.077, 7.105, 2.831], [1.538, 4.441, 2.831], [-1.538, 4.441, 2.831], [0.001, 1.776, 4.725], [-6.152, 7.104, 4.724], [-4.615, 9.768, 4.723], [-0.0, 7.104, 4.724], [-3.077, 7.104, 4.724], [1.538, 4.44, 4.723], [-1.537, 4.441, 4.725], [1.54, 0.886, 5.351], [-4.614, 6.214, 5.35], [-3.076, 8.881, 5.348], [-3.076, 3.551, 5.346], [-1.539, 6.217, 5.351], [3.077, 3.551, 5.344], [0.001, 3.552, 5.352], [3.078, 3.551, 7.235], [-3.075, 3.55, 7.239], [-3.076, 8.881, 7.241], [-4.612, 6.212, 7.244], [-1.538, 6.219, 7.246], [-6.15, 8.877, 7.246], [0.001, 3.552, 7.248], [-1.54, 2.659, 7.859], [-0.003, 0.001, 7.861], [-3.072, 5.321, 7.866], [-1.54, 7.999, 7.868], [-4.607, 7.985, 7.868], [1.544, 2.661, 7.866], [0.0, 5.334, 7.869], [-1.542, 2.655, 9.758], [-0.006, 0.002, 9.763], [-3.069, 5.316, 9.77], [-1.54, 8.007, 9.774], [-4.598, 7.98, 9.773], [1.552, 2.663, 9.768], [0.004, 5.344, 9.775], [-0.001, 3.554, 10.331], [-6.144, 8.865, 10.345], [-1.547, 6.235, 10.368], [-4.598, 6.194, 10.383], [-3.083, 8.901, 10.389], [3.079, 3.557, 10.395], [-3.062, 3.54, 10.395], [-0.018, 3.583, 12.275], [-6.076, 8.754, 12.301], [-1.652, 6.408, 12.343], [-4.487, 6.022, 12.378], [-3.178, 9.04, 12.396], [-2.999, 3.454, 12.409], [3.057, 3.589, 12.412], [-3.791, 7.474, 14.175], [-0.118, 6.499, 14.161], [2.589, 1.828, 14.161], [-1.5, 8.781, 14.159], [1.245, 4.178, 14.155], [-1.156, 2.777, 14.159], [-2.49, 5.129, 14.17], [0.203, 0.43, 14.16], [-3.302, 9.272, 15.9], [3.031, 3.631, 15.892], [-2.945, 3.322, 15.896], [-4.3, 5.667, 15.901], [-5.641, 7.988, 15.875], [0.716, 2.311, 15.839], [-0.616, 4.626, 15.852], [-1.954, 6.942, 15.893], [-3.306, 9.285, 18.371], [3.035, 3.63, 18.357], [-2.934, 3.308, 18.361], [-4.282, 5.644, 18.375], [-5.626, 7.97, 18.363], [0.725, 2.303, 18.336], [-0.618, 4.627, 18.343], [-1.961, 6.956, 18.374], [0.242, 0.477, 20.076], [-1.098, 2.802, 20.067], [-2.444, 5.129, 20.078], [-3.797, 7.466, 20.09], [2.547, 1.807, 20.08], [1.206, 4.131, 20.075], [-0.138, 6.457, 20.084], [-1.489, 8.798, 20.09], [-3.323, 9.312, 21.81], [3.029, 3.643, 21.808], [-2.924, 3.292, 21.806], [-4.267, 5.616, 21.808], [-5.615, 7.955, 21.805], [0.727, 2.3, 21.793], [-0.624, 4.635, 21.794], [-1.975, 6.974, 21.805], [-3.324, 9.311, 24.302], [3.039, 3.634, 24.303], [-2.914, 3.297, 24.302], [-4.252, 5.605, 24.301], [-5.593, 7.922, 24.284], [0.748, 2.281, 24.257], [-0.622, 4.651, 24.258], [-1.984, 6.994, 24.284]]}}], "run_times": ["structure search with the learned potential PET-MAD, 5 runs (100 to 250 atoms): 518 to 975 s each on 16 vCPUs (AMD EPYC, Intel Xeon).", "r²SCAN relaxation in our DFT code, 2 runs (196 to 250 atoms): 570 to 634 s each on 16 vCPUs (AMD EPYC, Intel Xeon).", "r²SCAN single point in our DFT code (250 atoms): 2,896 s on 16 vCPUs (Intel Xeon).", "r²SCAN single point in our DFT code (196 atoms): 330 s on 16 vCPUs (AMD EPYC)."]}